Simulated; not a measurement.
{"material": "amorphous Ge₀.₇Hf₀.₃O₂ on 4H-SiC", "family": "amorphous insulators on GaN and silicon carbide", "design": {"channel": "4H-SiC", "host": "Ge", "guest": "Hf", "share": 0.3, "nitrogen": 0}, "what": "one periodic stack of amorphous Ge₀.₇Hf₀.₃O₂ and 4H-SiC(0001), with two interfaces", "formula": "Hf10C120Ge24H24O80Si120", "method": "Quenched from the melt with the learned potential PET-MAD, and partly relaxed in r²SCAN with the channel's inner planes held. The barriers use this stack's line-up, HSE06 edges for the channel, and dielectric-dependent PBE0 edges for the vibrating glass. The channel is two mirrored halves, whose backs are capped with hydrogen and face each other across a gap.", "check_against_measurements": {"summary": "Barriers for holes were compared with 18 photoemission values from three groups, mostly of simple oxides on GaN. A change of insulator within one group's values was 0.63 eV off, against 1.03 eV for predicting no change, but among the metal oxides alone it was hardly better than predicting no change. Barriers for electrons failed the same check (1.6 eV off, no better than no change), and oxynitrides, the interface's own dipole and the other properties are unchecked.", "properties": {"barrier for holes": {"bar": "missed, with an error in a change of 0.63 eV, where 0.5 was allowed and predicting no change gives 1.03", "least_change_taken_as_resolved": "0.65 eV"}}, "failed": {"barrier for electrons": "an error in a change of 1.63 eV, against a bar of 0.50 and 1.60 for predicting no change"}}, "known_limit": "Against 12 measured cases on GaN and SiC, ten of this method's conduction edges were within about 0.8 eV, as often high as low. MgO's was about 3 eV too low, and that of an oxide of Al and Ti 1.5 eV too high. So a change in the barrier for electrons between insulators was no better than predicting none.", "caveats": ["By our own rule, a cell is partly crystallised if its cations' strongest Bragg peak is over half a perfect crystal's. Glassy ones have 0.15 to 0.4 of it, and some lie between.", "The hybrid's gaps of these glasses can miss those of real films by about 2 eV either way. Silica's is 9.9 eV against a measured 8.9 (Afanas'ev and Stesmans, 2000), and MgO's barriers on GaN are 2.3 eV for holes and 0.1 for electrons, against a measured 1.2 and 2.8 (Supardan and colleagues, 2019)."], "quench_ps": 13.8, "partly_crystallised": false, "strongest_bragg_peak_of_the_cations": 0.413, "barriers_ev": {"electrons": -0.417, "holes": 3.862}, "r2scan_gap_at_one_k_point_ev": 0.873, "largest_force_left_ev_angstrom": 0.089, "structure_from_learned_potential": {"lattice_angstrom": [[9.228, 5.328, 0.0], [-9.228, 5.328, 0.0], [0.0, 0.0, 46.142]], "sites_fractional": [["Si", 0.0012, 0.5039, 0.5932], ["Si", 0.1631, 0.8354, 0.5937], ["Si", 0.9957, 0.002, 0.5947], ["Si", 0.166, 0.3353, 0.5921], ["Si", 0.3324, 0.6701, 0.5946], ["Si", 0.3303, 0.1676, 0.5923], ["Si", 0.4968, 0.4991, 0.5941], ["Si", 0.6662, 0.8367, 0.5951], ["Si", 0.4997, 0.0061, 0.5928], ["Si", 0.6641, 0.337, 0.5928], ["Si", 0.8286, 0.6673, 0.5952], ["Si", 0.834, 0.1774, 0.5959], ["C", 0.1672, 0.6703, 0.5803], ["C", 0.331, 0.0014, 0.5799], ["C", 0.1632, 0.1665, 0.5796], ["C", 0.3337, 0.5041, 0.5803], ["C", 0.499, 0.8366, 0.5811], ["C", 0.4969, 0.335, 0.5792], ["C", 0.6629, 0.6669, 0.5809], ["C", 0.8311, 0.0067, 0.5813], ["C", 0.6671, 0.1712, 0.5801], ["C", 0.8335, 0.504, 0.5803], ["C", 0.9955, 0.834, 0.5808], ["C", 1.0, 0.3367, 0.58], ["Si", 0.1668, 0.6672, 0.5395], ["Si", 0.3328, 0.0001, 0.5392], ["Si", 0.1655, 0.1661, 0.5391], ["Si", 0.3339, 0.5011, 0.5394], ["Si", 0.5, 0.8337, 0.5398], ["Si", 0.4995, 0.3339, 0.5389], ["Si", 0.6659, 0.6664, 0.5398], ["Si", 0.8329, 0.0017, 0.5402], ["Si", 0.6673, 0.1673, 0.5394], ["Si", 0.8335, 0.5012, 0.5395], ["Si", 0.9988, 0.8331, 0.5398], ["Si", 0.9994, 0.3332, 0.5393], ["C", 0.1667, 0.5, 0.5258], ["C", 0.3333, 0.8333, 0.5258], ["C", 0.1667, 1.0, 0.5258], ["C", 0.3333, 0.3333, 0.5258], ["C", 0.5, 0.6667, 0.5258], ["C", 0.5, 0.1667, 0.5258], ["C", 0.6667, 0.5, 0.5258], ["C", 0.8333, 0.8333, 0.5258], ["C", 0.6667, 1.0, 0.5258], ["C", 0.8333, 0.3333, 0.5258], ["C", 0.0, 0.6667, 0.5258], ["C", 0.0, 0.1667, 0.5258], ["Si", 0.1667, 0.5, 0.4848], ["Si", 0.3333, 0.8333, 0.4848], ["Si", 0.1667, 1.0, 0.4848], ["Si", 0.3333, 0.3333, 0.4848], ["Si", 0.5, 0.6667, 0.4848], ["Si", 0.5, 0.1667, 0.4848], ["Si", 0.6667, 0.5, 0.4848], ["Si", 0.8333, 0.8333, 0.4848], ["Si", 0.6667, 1.0, 0.4848], ["Si", 0.8333, 0.3333, 0.4848], ["Si", 0.0, 0.6667, 0.4848], ["Si", 0.0, 0.1667, 0.4848], ["C", 0.1667, 0.6667, 0.4711], ["C", 0.3333, 0.0, 0.4711], ["C", 0.1667, 0.1667, 0.4711], ["C", 0.3333, 0.5, 0.4711], ["C", 0.5, 0.8333, 0.4711], ["C", 0.5, 0.3333, 0.4711], ["C", 0.6667, 0.6667, 0.4711], ["C", 0.8333, 0.0, 0.4711], ["C", 0.6667, 0.1667, 0.4711], ["C", 0.8333, 0.5, 0.4711], ["C", 0.0, 0.8333, 0.4711], ["C", 0.0, 0.3333, 0.4711], ["Si", 0.1667, 0.6667, 0.4302], ["Si", 0.3333, 0.0, 0.4302], ["Si", 0.1667, 0.1667, 0.4302], ["Si", 0.3333, 0.5, 0.4302], ["Si", 0.5, 0.8333, 0.4302], ["Si", 0.5, 0.3333, 0.4302], ["Si", 0.6667, 0.6667, 0.4302], ["Si", 0.8333, 0.0, 0.4302], ["Si", 0.6667, 0.1667, 0.4302], ["Si", 0.8333, 0.5, 0.4302], ["Si", 0.0, 0.8333, 0.4302], ["Si", 0.0, 0.3333, 0.4302], ["C", 1.0, 0.5, 0.4167], ["C", 0.1667, 0.8333, 0.4167], ["C", 0.0, 0.0, 0.4167], ["C", 0.1667, 0.3333, 0.4167], ["C", 0.3333, 0.6667, 0.4167], ["C", 0.3333, 0.1667, 0.4167], ["C", 0.5, 0.5, 0.4167], ["C", 0.6667, 0.8333, 0.4167], ["C", 0.5, 1.0, 0.4167], ["C", 0.6667, 0.3333, 0.4167], ["C", 0.8333, 0.6667, 0.4167], ["C", 0.8333, 0.1667, 0.4167], ["Si", 1.0, 0.5, 0.3756], ["Si", 0.1667, 0.8333, 0.3756], ["Si", 0.0, 0.0, 0.3756], ["Si", 0.1667, 0.3333, 0.3756], ["Si", 0.3333, 0.6667, 0.3756], ["Si", 0.3333, 0.1667, 0.3756], ["Si", 0.5, 0.5, 0.3756], ["Si", 0.6667, 0.8333, 0.3756], ["Si", 0.5, 1.0, 0.3756], ["Si", 0.6667, 0.3333, 0.3756], ["Si", 0.8333, 0.6667, 0.3756], ["Si", 0.8333, 0.1667, 0.3756], ["C", 0.1667, 0.6667, 0.362], ["C", 0.3333, 0.0, 0.362], ["C", 0.1667, 0.1667, 0.362], ["C", 0.3333, 0.5, 0.362], ["C", 0.5, 0.8333, 0.362], ["C", 0.5, 0.3333, 0.362], ["C", 0.6667, 0.6667, 0.362], ["C", 0.8333, 0.0, 0.362], ["C", 0.6667, 0.1667, 0.362], ["C", 0.8333, 0.5, 0.362], ["C", 0.0, 0.8333, 0.362], ["C", 0.0, 0.3333, 0.362], ["H", 0.1667, 0.6667, 0.3388], ["H", 0.3333, 0.0, 0.3388], ["H", 0.1667, 0.1667, 0.3388], ["H", 0.3333, 0.5, 0.3388], ["H", 0.5, 0.8333, 0.3388], ["H", 0.5, 0.3333, 0.3388], ["H", 0.6667, 0.6667, 0.3388], ["H", 0.8333, 0.0, 0.3388], ["H", 0.6667, 0.1667, 0.3388], ["H", 0.8333, 0.5, 0.3388], ["H", 0.0, 0.8333, 0.3388], ["H", 0.0, 0.3333, 0.3388], ["Si", 0.0013, 0.5071, 0.998], ["Si", 0.1706, 0.8403, 0.9994], ["Si", 0.9969, 0.0055, 0.9981], ["Si", 0.1641, 0.3362, 0.0], ["Si", 0.3328, 0.6714, 0.9988], ["Si", 0.3283, 0.1685, 0.0001], ["Si", 0.4969, 0.4999, 0.0007], ["Si", 0.6655, 0.8363, 0.0016], ["Si", 0.5027, 0.9989, 0.0027], ["Si", 0.6527, 0.3218, 0.9978], ["Si", 0.8258, 0.6644, 0.9981], ["Si", 0.8323, 0.1706, 0.0008], ["C", 0.1672, 0.6712, 0.0134], ["C", 0.3357, 0.0047, 0.0142], ["C", 0.1629, 0.168, 0.0136], ["C", 0.3312, 0.503, 0.0127], ["C", 0.4976, 0.8315, 0.0151], ["C", 0.4954, 0.3337, 0.0139], ["C", 0.6644, 0.6672, 0.0138], ["C", 0.8328, 0.003, 0.0141], ["C", 0.6664, 0.1673, 0.0145], ["C", 0.8266, 0.4965, 0.0109], ["C", 0.9965, 0.8347, 0.0109], ["C", 0.9993, 0.3387, 0.0136], ["Si", 0.1669, 0.6674, 0.0541], ["Si", 0.3336, 0.0008, 0.0547], ["Si", 0.1658, 0.1667, 0.0543], ["Si", 0.3327, 0.5006, 0.0541], ["Si", 0.4991, 0.8325, 0.0552], ["Si", 0.4994, 0.3333, 0.0544], ["Si", 0.6666, 0.6664, 0.0545], ["Si", 0.8338, 0.0008, 0.0546], ["Si", 0.6671, 0.1674, 0.0548], ["Si", 0.8319, 0.499, 0.0531], ["Si", 0.999, 0.8335, 0.0534], ["Si", 1.0, 0.3347, 0.0543], ["C", 0.1667, 0.5, 0.0681], ["C", 0.3333, 0.8333, 0.0681], ["C", 0.1667, 1.0, 0.0681], ["C", 0.3333, 0.3333, 0.0681], ["C", 0.5, 0.6667, 0.0681], ["C", 0.5, 0.1667, 0.0681], ["C", 0.6667, 0.5, 0.0681], ["C", 0.8333, 0.8333, 0.0681], ["C", 0.6667, 1.0, 0.0681], ["C", 0.8333, 0.3333, 0.0681], ["C", 0.0, 0.6667, 0.0681], ["C", 0.0, 0.1667, 0.0681], ["Si", 0.1667, 0.5, 0.1091], ["Si", 0.3333, 0.8333, 0.1091], ["Si", 0.1667, 1.0, 0.1091], ["Si", 0.3333, 0.3333, 0.1091], ["Si", 0.5, 0.6667, 0.1091], ["Si", 0.5, 0.1667, 0.1091], ["Si", 0.6667, 0.5, 0.1091], ["Si", 0.8333, 0.8333, 0.1091], ["Si", 0.6667, 1.0, 0.1091], ["Si", 0.8333, 0.3333, 0.1091], ["Si", 0.0, 0.6667, 0.1091], ["Si", 0.0, 0.1667, 0.1091], ["C", 0.1667, 0.6667, 0.1228], ["C", 0.3333, 0.0, 0.1228], ["C", 0.1667, 0.1667, 0.1228], ["C", 0.3333, 0.5, 0.1228], ["C", 0.5, 0.8333, 0.1228], ["C", 0.5, 0.3333, 0.1228], ["C", 0.6667, 0.6667, 0.1228], ["C", 0.8333, 0.0, 0.1228], ["C", 0.6667, 0.1667, 0.1228], ["C", 0.8333, 0.5, 0.1228], ["C", 0.0, 0.8333, 0.1228], ["C", 0.0, 0.3333, 0.1228], ["Si", 0.1667, 0.6667, 0.1637], ["Si", 0.3333, 0.0, 0.1637], ["Si", 0.1667, 0.1667, 0.1637], ["Si", 0.3333, 0.5, 0.1637], ["Si", 0.5, 0.8333, 0.1637], ["Si", 0.5, 0.3333, 0.1637], ["Si", 0.6667, 0.6667, 0.1637], ["Si", 0.8333, 0.0, 0.1637], ["Si", 0.6667, 0.1667, 0.1637], ["Si", 0.8333, 0.5, 0.1637], ["Si", 0.0, 0.8333, 0.1637], ["Si", 0.0, 0.3333, 0.1637], ["C", 1.0, 0.5, 0.1772], ["C", 0.1667, 0.8333, 0.1772], ["C", 0.0, 0.0, 0.1772], ["C", 0.1667, 0.3333, 0.1772], ["C", 0.3333, 0.6667, 0.1772], ["C", 0.3333, 0.1667, 0.1772], ["C", 0.5, 0.5, 0.1772], ["C", 0.6667, 0.8333, 0.1772], ["C", 0.5, 1.0, 0.1772], ["C", 0.6667, 0.3333, 0.1772], ["C", 0.8333, 0.6667, 0.1772], ["C", 0.8333, 0.1667, 0.1772], ["Si", 1.0, 0.5, 0.2183], ["Si", 0.1667, 0.8333, 0.2183], ["Si", 0.0, 0.0, 0.2183], ["Si", 0.1667, 0.3333, 0.2183], ["Si", 0.3333, 0.6667, 0.2183], ["Si", 0.3333, 0.1667, 0.2183], ["Si", 0.5, 0.5, 0.2183], ["Si", 0.6667, 0.8333, 0.2183], ["Si", 0.5, 1.0, 0.2183], ["Si", 0.6667, 0.3333, 0.2183], ["Si", 0.8333, 0.6667, 0.2183], ["Si", 0.8333, 0.1667, 0.2183], ["C", 0.1667, 0.6667, 0.2319], ["C", 0.3333, 0.0, 0.2319], ["C", 0.1667, 0.1667, 0.2319], ["C", 0.3333, 0.5, 0.2319], ["C", 0.5, 0.8333, 0.2319], ["C", 0.5, 0.3333, 0.2319], ["C", 0.6667, 0.6667, 0.2319], ["C", 0.8333, 0.0, 0.2319], ["C", 0.6667, 0.1667, 0.2319], ["C", 0.8333, 0.5, 0.2319], ["C", 0.0, 0.8333, 0.2319], ["C", 0.0, 0.3333, 0.2319], ["H", 0.1667, 0.6667, 0.2551], ["H", 0.3333, 0.0, 0.2551], ["H", 0.1667, 0.1667, 0.2551], ["H", 0.3333, 0.5, 0.2551], ["H", 0.5, 0.8333, 0.2551], ["H", 0.5, 0.3333, 0.2551], ["H", 0.6667, 0.6667, 0.2551], ["H", 0.8333, 0.0, 0.2551], ["H", 0.6667, 0.1667, 0.2551], ["H", 0.8333, 0.5, 0.2551], ["H", 0.0, 0.8333, 0.2551], ["H", 0.0, 0.3333, 0.2551], ["O", 0.507, 0.0254, 0.6278], ["O", 0.6405, 0.3529, 0.7354], ["O", 0.0353, 0.1559, 0.8041], ["O", 0.012, 0.5069, 0.6284], ["O", 0.6351, 0.2574, 0.802], ["O", 0.3653, 0.8865, 0.9212], ["Hf", 0.6821, 0.4801, 0.6595], ["Ge", 0.5042, 0.3258, 0.8885], ["O", 0.4826, 0.0477, 0.7348], ["Ge", 0.1413, 0.8372, 0.666], ["O", 0.9876, 0.8291, 0.678], ["O", 0.8028, 0.6572, 0.962], ["Ge", 0.9955, 0.1872, 0.9487], ["O", 0.2615, 0.0431, 0.7763], ["O", 0.1539, 0.3305, 0.9645], ["O", 0.4631, 0.482, 0.726], ["O", 0.671, 0.6575, 0.6819], ["Ge", 0.6424, 0.5856, 0.9422], ["O", 0.0398, 0.3653, 0.6794], ["Hf", 0.2675, 0.1973, 0.7997], ["O", 0.3716, 0.5839, 0.6872], ["O", 0.8514, 0.8547, 0.8005], ["O", 0.1437, 0.8538, 0.8591], ["Ge", 0.0635, 0.3522, 0.8148], ["O", 0.6413, 0.4868, 0.9108], ["Ge", 0.8495, 0.0157, 0.801], ["O", 0.4761, 0.0008, 0.8603], ["O", 0.148, 0.2995, 0.7318], ["O", 0.602, 0.1409, 0.6875], ["O", 0.0242, 0.7289, 0.9123], ["Ge", 0.5643, 0.4396, 0.7539], ["O", 0.3661, 0.7194, 0.8237], ["O", 0.4786, 0.868, 0.677], ["O", 0.2367, 0.2759, 0.6778], ["O", 0.4944, 0.4971, 0.9649], ["O", 0.3616, 0.6137, 0.7679], ["O", 0.7914, 0.2475, 0.8697], ["O", 0.343, 0.1919, 0.7268], ["O", 0.8406, 0.2088, 0.6314], ["O", 0.6011, 0.3346, 0.8574], ["Hf", 0.615, 0.6406, 0.8783], ["Ge", 0.3284, 0.6952, 0.6669], ["O", 0.318, 0.1579, 0.9647], ["O", 0.6061, 0.2746, 0.9644], ["O", 0.309, 0.1309, 0.8351], ["Hf", 0.524, 0.8396, 0.937], ["O", 0.6754, 0.8342, 0.6298], ["Ge", 0.5107, 0.865, 0.8415], ["O", 0.3043, 0.0011, 0.6759], ["O", 0.2259, 0.7816, 0.7583], ["O", 0.4422, 0.4438, 0.8758], ["O", 0.658, 0.8382, 0.9667], ["O", 0.1733, 0.6969, 0.6779], ["Ge", 0.2994, 0.0206, 0.8637], ["Ge", 0.3603, 0.9621, 0.7648], ["O", 0.1784, 0.3363, 0.6274], ["Hf", 0.0117, 0.3874, 0.8872], ["Ge", 0.1893, 0.6038, 0.7636], ["O", 0.7635, 0.0568, 0.7728], ["Ge", 0.3156, 0.3159, 0.6442], ["O", 0.843, 0.2076, 0.7242], ["O", 0.5944, 0.8078, 0.7261], ["O", 0.9436, 0.5325, 0.8639], ["O", 0.6, 0.6992, 0.9195], ["O", 0.1943, 0.8592, 0.9648], ["O", 0.327, 0.1733, 0.6279], ["Ge", 0.9813, 0.7074, 0.8764], ["O", 0.8707, 0.2768, 0.8128], ["Hf", 0.1617, 0.6953, 0.936], ["O", 0.6899, 0.9984, 0.8252], ["O", 0.3336, 0.14, 0.8933], ["O", 0.6905, 0.6191, 0.7626], ["O", 0.3426, 0.6895, 0.9628], ["O", 0.8097, 0.6619, 0.6308], ["O", 0.168, 0.8376, 0.6285], ["O", 0.5141, 0.9913, 0.9669], ["O", 0.0941, 0.3681, 0.8519], ["Ge", 0.6656, 0.1171, 0.7959], ["O", 0.0232, 0.535, 0.9633], ["O", 0.6581, 0.0008, 0.9099], ["O", 0.794, 0.9852, 0.6841], ["O", 0.4829, 0.4734, 0.631], ["O", 0.8241, 0.7177, 0.8687], ["Hf", 0.6801, 0.0166, 0.7119], ["O", 0.5742, 0.2112, 0.909], ["Ge", 0.2956, 0.3133, 0.7129], ["Hf", 0.4309, 0.0911, 0.9429], ["O", 0.5603, 0.7863, 0.8679], ["O", 0.4823, 0.9689, 0.7916], ["O", 0.2592, 0.3979, 0.8094], ["O", 0.5129, 0.3273, 0.6822], ["O", 0.5657, 0.6331, 0.817], ["Ge", 0.4657, 0.0169, 0.6635], ["O", 0.9917, 0.227, 0.9128], ["O", 0.0985, 0.515, 0.7957], ["O", 0.8406, 0.1771, 0.9653], ["O", 0.9845, 0.9924, 0.6296], ["O", 0.4438, 0.3564, 0.7816], ["Ge", 0.3883, 0.5858, 0.8046], ["O", 0.8257, 0.4339, 0.6743], ["O", 0.079, 0.5133, 0.7339], ["O", 0.1603, 0.5582, 0.9062], ["O", 0.9931, 0.0292, 0.9626], ["Ge", 0.9193, 0.3683, 0.654], ["Hf", 0.8328, 0.8604, 0.6581], ["Ge", 0.51, 0.2128, 0.7124], ["O", 0.6602, 0.3477, 0.6273], ["Ge", 0.5409, 0.655, 0.7056], ["O", 0.8001, 0.5683, 0.8143], ["Hf", 0.774, 0.3899, 0.8344], ["Ge", 0.0185, 0.3441, 0.7172], ["O", 0.3354, 0.6685, 0.6301], ["Ge", 0.6402, 0.1189, 0.888], ["Ge", 0.7288, 0.6653, 0.7994]]}, "structure_after_r2scan": {"lattice_angstrom": [[9.228, 5.328, 0.0], [-9.228, 5.328, 0.0], [0.0, 0.0, 46.142]], "sites_fractional": [["Si", 0.0033, 0.5009, 0.5933], ["Si", 0.1661, 0.8326, 0.5937], ["Si", 0.9987, 0.9995, 0.5944], ["Si", 0.1667, 0.3327, 0.592], ["Si", 0.3348, 0.667, 0.5945], ["Si", 0.3321, 0.1646, 0.5921], ["Si", 0.4985, 0.4964, 0.5938], ["Si", 0.6686, 0.8336, 0.5952], ["Si", 0.5018, 0.0027, 0.5927], ["Si", 0.6652, 0.3333, 0.5925], ["Si", 0.8309, 0.6639, 0.5948], ["Si", 0.8355, 0.1735, 0.5955], ["C", 0.169, 0.6676, 0.5805], ["C", 0.333, 0.9988, 0.5801], ["C", 0.165, 0.1646, 0.5796], ["C", 0.3348, 0.5012, 0.5803], ["C", 0.5012, 0.8339, 0.5813], ["C", 0.4986, 0.3325, 0.5793], ["C", 0.6649, 0.6645, 0.5811], ["C", 0.8331, 0.0036, 0.5815], ["C", 0.6684, 0.1681, 0.5801], ["C", 0.835, 0.5006, 0.5804], ["C", 0.9982, 0.8315, 0.581], ["C", 0.001, 0.334, 0.58], ["Si", 0.1672, 0.6668, 0.5394], ["Si", 0.3331, 0.9997, 0.5391], ["Si", 0.1658, 0.1657, 0.539], ["Si", 0.3341, 0.5006, 0.5393], ["Si", 0.5004, 0.8332, 0.5398], ["Si", 0.4997, 0.3335, 0.5389], ["Si", 0.666, 0.6659, 0.5398], ["Si", 0.8331, 0.0011, 0.5401], ["Si", 0.6675, 0.1668, 0.5393], ["Si", 0.8338, 0.5006, 0.5395], ["Si", 0.9993, 0.8326, 0.5397], ["Si", 0.9997, 0.3328, 0.5392], ["C", 0.1667, 0.5, 0.5258], ["C", 0.3333, 0.8333, 0.5258], ["C", 0.1667, 1.0, 0.5258], ["C", 0.3333, 0.3333, 0.5258], ["C", 0.5, 0.6667, 0.5258], ["C", 0.5, 0.1667, 0.5258], ["C", 0.6667, 0.5, 0.5258], ["C", 0.8333, 0.8333, 0.5258], ["C", 0.6667, 1.0, 0.5258], ["C", 0.8333, 0.3333, 0.5258], ["C", 0.0, 0.6667, 0.5258], ["C", 0.0, 0.1667, 0.5258], ["Si", 0.1667, 0.5, 0.4848], ["Si", 0.3333, 0.8333, 0.4848], ["Si", 0.1667, 1.0, 0.4848], ["Si", 0.3333, 0.3333, 0.4848], ["Si", 0.5, 0.6667, 0.4848], ["Si", 0.5, 0.1667, 0.4848], ["Si", 0.6667, 0.5, 0.4848], ["Si", 0.8333, 0.8333, 0.4848], ["Si", 0.6667, 1.0, 0.4848], ["Si", 0.8333, 0.3333, 0.4848], ["Si", 0.0, 0.6667, 0.4848], ["Si", 0.0, 0.1667, 0.4848], ["C", 0.1667, 0.6667, 0.4711], ["C", 0.3333, 0.0, 0.4711], ["C", 0.1667, 0.1667, 0.4711], ["C", 0.3333, 0.5, 0.4711], ["C", 0.5, 0.8333, 0.4711], ["C", 0.5, 0.3333, 0.4711], ["C", 0.6667, 0.6667, 0.4711], ["C", 0.8333, 0.0, 0.4711], ["C", 0.6667, 0.1667, 0.4711], ["C", 0.8333, 0.5, 0.4711], ["C", 0.0, 0.8333, 0.4711], ["C", 0.0, 0.3333, 0.4711], ["Si", 0.1667, 0.6667, 0.4302], ["Si", 0.3333, 0.0, 0.4302], ["Si", 0.1667, 0.1667, 0.4302], ["Si", 0.3333, 0.5, 0.4302], ["Si", 0.5, 0.8333, 0.4302], ["Si", 0.5, 0.3333, 0.4302], ["Si", 0.6667, 0.6667, 0.4302], ["Si", 0.8333, 0.0, 0.4302], ["Si", 0.6667, 0.1667, 0.4302], ["Si", 0.8333, 0.5, 0.4302], ["Si", 0.0, 0.8333, 0.4302], ["Si", 0.0, 0.3333, 0.4302], ["C", 1.0, 0.5, 0.4167], ["C", 0.1667, 0.8333, 0.4167], ["C", 0.0, 0.0, 0.4167], ["C", 0.1667, 0.3333, 0.4167], ["C", 0.3333, 0.6667, 0.4167], ["C", 0.3333, 0.1667, 0.4167], ["C", 0.5, 0.5, 0.4167], ["C", 0.6667, 0.8333, 0.4167], ["C", 0.5, 1.0, 0.4167], ["C", 0.6667, 0.3333, 0.4167], ["C", 0.8333, 0.6667, 0.4167], ["C", 0.8333, 0.1667, 0.4167], ["Si", 1.0, 0.5, 0.3756], ["Si", 0.1667, 0.8333, 0.3756], ["Si", 0.0, 0.0, 0.3756], ["Si", 0.1667, 0.3333, 0.3756], ["Si", 0.3333, 0.6667, 0.3756], ["Si", 0.3333, 0.1667, 0.3756], ["Si", 0.5, 0.5, 0.3756], ["Si", 0.6667, 0.8333, 0.3756], ["Si", 0.5, 1.0, 0.3756], ["Si", 0.6667, 0.3333, 0.3756], ["Si", 0.8333, 0.6667, 0.3756], ["Si", 0.8333, 0.1667, 0.3756], ["C", 0.1667, 0.6667, 0.362], ["C", 0.3333, 0.0, 0.362], ["C", 0.1667, 0.1667, 0.362], ["C", 0.3333, 0.5, 0.362], ["C", 0.5, 0.8333, 0.362], ["C", 0.5, 0.3333, 0.362], ["C", 0.6667, 0.6667, 0.362], ["C", 0.8333, 0.0, 0.362], ["C", 0.6667, 0.1667, 0.362], ["C", 0.8333, 0.5, 0.362], ["C", 0.0, 0.8333, 0.362], ["C", 0.0, 0.3333, 0.362], ["H", 0.1667, 0.6667, 0.3388], ["H", 0.3333, 0.0, 0.3388], ["H", 0.1667, 0.1667, 0.3388], ["H", 0.3333, 0.5, 0.3388], ["H", 0.5, 0.8333, 0.3388], ["H", 0.5, 0.3333, 0.3388], ["H", 0.6667, 0.6667, 0.3388], ["H", 0.8333, 0.0, 0.3388], ["H", 0.6667, 0.1667, 0.3388], ["H", 0.8333, 0.5, 0.3388], ["H", 0.0, 0.8333, 0.3388], ["H", 0.0, 0.3333, 0.3388], ["Si", 0.0024, 0.5042, 0.9985], ["Si", 0.1708, 0.8374, 0.9997], ["Si", 0.998, 0.0028, 0.9987], ["Si", 0.1653, 0.3337, 0.0004], ["Si", 0.334, 0.6688, 0.9995], ["Si", 0.3295, 0.1658, 0.0002], ["Si", 0.498, 0.4976, 0.001], ["Si", 0.667, 0.8343, 0.002], ["Si", 0.5039, 0.9969, 0.003], ["Si", 0.6547, 0.3206, 0.9982], ["Si", 0.8276, 0.6626, 0.9986], ["Si", 0.8338, 0.1686, 0.0009], ["C", 0.1679, 0.669, 0.0135], ["C", 0.3363, 0.0021, 0.0141], ["C", 0.1645, 0.166, 0.0137], ["C", 0.3324, 0.5008, 0.0128], ["C", 0.4988, 0.8298, 0.0151], ["C", 0.4966, 0.3316, 0.0139], ["C", 0.6656, 0.6654, 0.0139], ["C", 0.8337, 0.0012, 0.0142], ["C", 0.6677, 0.1657, 0.0144], ["C", 0.8282, 0.4949, 0.011], ["C", 0.9978, 0.8329, 0.0111], ["C", 0.0004, 0.3367, 0.0136], ["Si", 0.1671, 0.6669, 0.0543], ["Si", 0.3338, 0.0004, 0.0547], ["Si", 0.1661, 0.1663, 0.0544], ["Si", 0.3328, 0.5001, 0.0543], ["Si", 0.4992, 0.8323, 0.0553], ["Si", 0.4995, 0.3328, 0.0545], ["Si", 0.6667, 0.6661, 0.0546], ["Si", 0.8338, 0.0004, 0.0547], ["Si", 0.6673, 0.1671, 0.0549], ["Si", 0.832, 0.4984, 0.0533], ["Si", 0.9992, 0.8331, 0.0536], ["Si", 0.0, 0.3343, 0.0544], ["C", 0.1667, 0.5, 0.0681], ["C", 0.3333, 0.8333, 0.0681], ["C", 0.1667, 1.0, 0.0681], ["C", 0.3333, 0.3333, 0.0681], ["C", 0.5, 0.6667, 0.0681], ["C", 0.5, 0.1667, 0.0681], ["C", 0.6667, 0.5, 0.0681], ["C", 0.8333, 0.8333, 0.0681], ["C", 0.6667, 1.0, 0.0681], ["C", 0.8333, 0.3333, 0.0681], ["C", 0.0, 0.6667, 0.0681], ["C", 0.0, 0.1667, 0.0681], ["Si", 0.1667, 0.5, 0.1091], ["Si", 0.3333, 0.8333, 0.1091], ["Si", 0.1667, 1.0, 0.1091], ["Si", 0.3333, 0.3333, 0.1091], ["Si", 0.5, 0.6667, 0.1091], ["Si", 0.5, 0.1667, 0.1091], ["Si", 0.6667, 0.5, 0.1091], ["Si", 0.8333, 0.8333, 0.1091], ["Si", 0.6667, 1.0, 0.1091], ["Si", 0.8333, 0.3333, 0.1091], ["Si", 0.0, 0.6667, 0.1091], ["Si", 0.0, 0.1667, 0.1091], ["C", 0.1667, 0.6667, 0.1228], ["C", 0.3333, 0.0, 0.1228], ["C", 0.1667, 0.1667, 0.1228], ["C", 0.3333, 0.5, 0.1228], ["C", 0.5, 0.8333, 0.1228], ["C", 0.5, 0.3333, 0.1228], ["C", 0.6667, 0.6667, 0.1228], ["C", 0.8333, 0.0, 0.1228], ["C", 0.6667, 0.1667, 0.1228], ["C", 0.8333, 0.5, 0.1228], ["C", 0.0, 0.8333, 0.1228], ["C", 0.0, 0.3333, 0.1228], ["Si", 0.1667, 0.6667, 0.1637], ["Si", 0.3333, 0.0, 0.1637], ["Si", 0.1667, 0.1667, 0.1637], ["Si", 0.3333, 0.5, 0.1637], ["Si", 0.5, 0.8333, 0.1637], ["Si", 0.5, 0.3333, 0.1637], ["Si", 0.6667, 0.6667, 0.1637], ["Si", 0.8333, 0.0, 0.1637], ["Si", 0.6667, 0.1667, 0.1637], ["Si", 0.8333, 0.5, 0.1637], ["Si", 0.0, 0.8333, 0.1637], ["Si", 0.0, 0.3333, 0.1637], ["C", 1.0, 0.5, 0.1772], ["C", 0.1667, 0.8333, 0.1772], ["C", 0.0, 0.0, 0.1772], ["C", 0.1667, 0.3333, 0.1772], ["C", 0.3333, 0.6667, 0.1772], ["C", 0.3333, 0.1667, 0.1772], ["C", 0.5, 0.5, 0.1772], ["C", 0.6667, 0.8333, 0.1772], ["C", 0.5, 1.0, 0.1772], ["C", 0.6667, 0.3333, 0.1772], ["C", 0.8333, 0.6667, 0.1772], ["C", 0.8333, 0.1667, 0.1772], ["Si", 1.0, 0.5, 0.2183], ["Si", 0.1667, 0.8333, 0.2183], ["Si", 0.0, 0.0, 0.2183], ["Si", 0.1667, 0.3333, 0.2183], ["Si", 0.3333, 0.6667, 0.2183], ["Si", 0.3333, 0.1667, 0.2183], ["Si", 0.5, 0.5, 0.2183], ["Si", 0.6667, 0.8333, 0.2183], ["Si", 0.5, 1.0, 0.2183], ["Si", 0.6667, 0.3333, 0.2183], ["Si", 0.8333, 0.6667, 0.2183], ["Si", 0.8333, 0.1667, 0.2183], ["C", 0.1667, 0.6667, 0.2319], ["C", 0.3333, 0.0, 0.2319], ["C", 0.1667, 0.1667, 0.2319], ["C", 0.3333, 0.5, 0.2319], ["C", 0.5, 0.8333, 0.2319], ["C", 0.5, 0.3333, 0.2319], ["C", 0.6667, 0.6667, 0.2319], ["C", 0.8333, 0.0, 0.2319], ["C", 0.6667, 0.1667, 0.2319], ["C", 0.8333, 0.5, 0.2319], ["C", 0.0, 0.8333, 0.2319], ["C", 0.0, 0.3333, 0.2319], ["H", 0.1667, 0.6667, 0.2551], ["H", 0.3333, 0.0, 0.2551], ["H", 0.1667, 0.1667, 0.2551], ["H", 0.3333, 0.5, 0.2551], ["H", 0.5, 0.8333, 0.2551], ["H", 0.5, 0.3333, 0.2551], ["H", 0.6667, 0.6667, 0.2551], ["H", 0.8333, 0.0, 0.2551], ["H", 0.6667, 0.1667, 0.2551], ["H", 0.8333, 0.5, 0.2551], ["H", 0.0, 0.8333, 0.2551], ["H", 0.0, 0.3333, 0.2551], ["O", 0.5135, 0.019, 0.6279], ["O", 0.6533, 0.3391, 0.7367], ["O", 0.0502, 0.1419, 0.8053], ["O", 0.0166, 0.5026, 0.6286], ["O", 0.6506, 0.2383, 0.8023], ["O", 0.3708, 0.8819, 0.9211], ["Hf", 0.6904, 0.4717, 0.6593], ["Ge", 0.5208, 0.3174, 0.8875], ["O", 0.4917, 0.0352, 0.7348], ["Ge", 0.1519, 0.8305, 0.666], ["O", 0.9982, 0.8222, 0.6781], ["O", 0.8062, 0.6533, 0.9625], ["Ge", 0.999, 0.1819, 0.9494], ["O", 0.2673, 0.0267, 0.776], ["O", 0.1559, 0.3268, 0.9649], ["O", 0.4759, 0.4734, 0.7267], ["O", 0.6816, 0.6482, 0.6823], ["Ge", 0.6458, 0.5761, 0.9429], ["O", 0.0465, 0.3561, 0.6793], ["Hf", 0.2796, 0.1828, 0.7998], ["O", 0.3824, 0.5776, 0.6878], ["O", 0.8597, 0.8448, 0.8026], ["O", 0.1574, 0.8408, 0.8596], ["Ge", 0.0835, 0.3451, 0.8162], ["O", 0.6477, 0.4776, 0.9114], ["Ge", 0.863, 0.0088, 0.8021], ["O", 0.4865, 0.9891, 0.8605], ["O", 0.1617, 0.2876, 0.7309], ["O", 0.6133, 0.132, 0.6876], ["O", 0.0261, 0.716, 0.9125], ["Ge", 0.5777, 0.4287, 0.7543], ["O", 0.3787, 0.7057, 0.8252], ["O", 0.491, 0.8613, 0.677], ["O", 0.2509, 0.2717, 0.6775], ["O", 0.4962, 0.4924, 0.9651], ["O", 0.3751, 0.6044, 0.7684], ["O", 0.808, 0.238, 0.8701], ["O", 0.3566, 0.1826, 0.7271], ["O", 0.8437, 0.2021, 0.6314], ["O", 0.6187, 0.3216, 0.8569], ["Hf", 0.6282, 0.6316, 0.8792], ["Ge", 0.34, 0.6882, 0.6668], ["O", 0.3217, 0.1522, 0.9646], ["O", 0.6089, 0.273, 0.9644], ["O", 0.3203, 0.1133, 0.8346], ["Hf", 0.5266, 0.8316, 0.9376], ["O", 0.6812, 0.8287, 0.63], ["Ge", 0.5208, 0.8526, 0.843], ["O", 0.3156, 0.9927, 0.6765], ["O", 0.2332, 0.7645, 0.7569], ["O", 0.4602, 0.4342, 0.8737], ["O", 0.6597, 0.8348, 0.967], ["O", 0.1865, 0.6922, 0.6784], ["Ge", 0.3128, 0.0076, 0.8641], ["Ge", 0.3635, 0.9452, 0.7633], ["O", 0.1773, 0.3324, 0.6275], ["Hf", 0.0306, 0.3846, 0.8877], ["Ge", 0.2004, 0.5889, 0.7636], ["O", 0.7741, 0.043, 0.7735], ["Ge", 0.3166, 0.313, 0.6429], ["O", 0.855, 0.1904, 0.7246], ["O", 0.6058, 0.7972, 0.7266], ["O", 0.9566, 0.5217, 0.8639], ["O", 0.6057, 0.6896, 0.92], ["O", 0.1942, 0.8518, 0.9649], ["O", 0.3288, 0.1694, 0.6278], ["Ge", 0.992, 0.6962, 0.8763], ["O", 0.8935, 0.2658, 0.8146], ["Hf", 0.1662, 0.6898, 0.9372], ["O", 0.6934, 0.9842, 0.825], ["O", 0.3486, 0.1328, 0.8927], ["O", 0.7035, 0.6075, 0.7633], ["O", 0.345, 0.6857, 0.9632], ["O", 0.8154, 0.6562, 0.6309], ["O", 0.1754, 0.8329, 0.6287], ["O", 0.5158, 0.9873, 0.967], ["O", 0.1201, 0.3668, 0.8531], ["Ge", 0.6617, 0.0889, 0.7949], ["O", 0.0257, 0.5305, 0.9636], ["O", 0.6686, 0.9936, 0.911], ["O", 0.8048, 0.9722, 0.684], ["O", 0.4847, 0.4697, 0.6311], ["O", 0.8343, 0.7044, 0.8682], ["Hf", 0.6901, 0.0023, 0.7109], ["O", 0.5899, 0.2076, 0.9091], ["Ge", 0.3122, 0.3045, 0.7123], ["Hf", 0.4386, 0.0905, 0.9432], ["O", 0.5765, 0.7801, 0.8692], ["O", 0.4814, 0.9471, 0.7906], ["O", 0.2745, 0.3865, 0.8093], ["O", 0.5274, 0.3231, 0.684], ["O", 0.578, 0.6212, 0.8173], ["Ge", 0.4762, 0.0098, 0.6634], ["O", 0.0004, 0.2211, 0.9132], ["O", 0.1172, 0.5078, 0.7968], ["O", 0.844, 0.1743, 0.9652], ["O", 0.9911, 0.9891, 0.6295], ["O", 0.4584, 0.3419, 0.7821], ["Ge", 0.4021, 0.5758, 0.8049], ["O", 0.8327, 0.4246, 0.6743], ["O", 0.0857, 0.493, 0.7351], ["O", 0.173, 0.5548, 0.907], ["O", 0.9953, 0.0241, 0.963], ["Ge", 0.9274, 0.3611, 0.6536], ["Hf", 0.8419, 0.8501, 0.6567], ["Ge", 0.5241, 0.2037, 0.7127], ["O", 0.6612, 0.3401, 0.6274], ["Ge", 0.552, 0.6452, 0.7059], ["O", 0.8111, 0.5536, 0.8144], ["Hf", 0.7917, 0.3761, 0.8341], ["Ge", 0.0288, 0.3281, 0.7168], ["O", 0.3426, 0.6622, 0.6301], ["Ge", 0.6573, 0.1144, 0.889], ["Ge", 0.7424, 0.6546, 0.8001]]}, "definitions": "The barrier for holes is the channel's valence edge less the insulator's, and that for electrons is the insulator's conduction edge less the channel's. By our own rule, the glass's valence edge passes over one filled level for every 20 anions, which in oxides usually puts it 0.2 to 0.7 eV under the highest, and with nitrogen can put it further. Its conduction edge passes over up to as many empty levels that are spread over fewer than ten atoms.", "run_times": ["r²SCAN and HSE06 on the channel's crystal (8 atoms): 8 s on 16 vCPUs (Intel Xeon).", "melt, quench and vibrations of the glass with PET-MAD, 6 runs (111 atoms): 2,242 to 2,909 s each on 4 vCPUs (AMD EPYC).", "r²SCAN relaxation of the glass in the DFT code, 6 runs (111 atoms): 162 to 898 s each on 16 vCPUs (AMD EPYC).", "levels of the glass in the DFT code, once with HSE06 and twice with dielectric-dependent PBE0, 6 runs (111 atoms): 508 to 974 s each on 16 vCPUs (AMD EPYC).", "melt and quench of the insulator on the channel with PET-MAD, 10 runs (282 atoms): 1,278 to 1,921 s each on 16 vCPUs (AMD EPYC).", "r²SCAN relaxation of the stack in the DFT code, 10 runs (378 atoms): 232 to 785 s each on 16 vCPUs (Intel Xeon)."]}